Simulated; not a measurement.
{"formula": "Ba2GaNpO6", "space_group": "Fm-3m", "property": "effective masses", "method": {"name": "r²SCAN without spin–orbit coupling or phonons, as the bare bands' conductivity masses, averaged over each edge's carriers at 300 K", "program": "The DFT code and BoltzTraP2 26.3.1"}, "notes": ["The distance to the next band is the least at one k-point, among the states within 0.1 eV of the edge.", "The masses are averaged over magnetic domains.", "A density-of-states mass is that of one band with both spins which would hold as many carriers.", "The moments are held in their order, which a real crystal may have lost at 300 K. Another order, even of nearly the same energy, can halve or double a heavy mass.", "In reality an actinide's 5f bands are much changed by spin–orbit coupling and by correlation, which are left out, so the figures for any edge that is made of them are only a rough guide.", "The remaining notes are on the crystal's structure and ground state.", "A partly filled 5f shell has several states in r²SCAN, and a calculation can end in one that is up to 0.1 eV per atom above the lowest, with another gap and another ranking of the magnetic orders.", "The ground state's moments on neptunium are the spins alone, without the orbital moments that spin–orbit coupling brings. The real moments on neptunium, and their order, may be quite different, or they may vanish.", "r²SCAN puts the filled 5f levels of neptunium too high and the empty ones too low, so the real gap may be much wider than r²SCAN's, as it was by 1.5 to 2 eV in our tests of three dioxides.", "r²SCAN can choose the wrong magnetic order, or give one to a crystal that really has none."], "caution": "Some of these results are doubtful; see the notes after them.", "structure": {"cell": {"a": 8.308}, "sites": [["Ba", "8c", 0.25, 0.25, 0.25], ["Ga", "4a", 0, 0, 0], ["Np", "4b", 0.5, 0.5, 0.5], ["O", "24e", 0.2426, 0, 0]], "relaxed_in": "r²SCAN", "starting_structure": "a calculated one from the Alexandria database"}, "values": {"electron_mass_mₑ": 1.7, "electron_density_of_states_mass_mₑ": 2.2, "effective_density_of_conduction_states_at_300_K_per_cm3": 8.3e+19, "conduction_bottom_at": "L", "distance_to_the_next_conduction_band_of_its_spin_eV": 0.24, "distance_to_the_conduction_bottom_of_the_other_spin_eV": 0.77, "hole_mass_mₑ": 3.3, "hole_density_of_states_mass_mₑ": 1.9, "effective_density_of_valence_states_at_300_K_per_cm3": 6.7e+19, "valence_top_at": "L", "distance_to_the_next_valence_band_of_its_spin_eV": 0.81, "distance_to_the_valence_top_of_the_other_spin_eV": 1.9}, "ground_state": {"method": "r²SCAN", "program": "dft", "energy_above_hull_meV_per_atom": 10, "magnetic_order": "ferromagnetic", "kind_of_order_is_decided_in_this_method": false}, "notes_on_the_results": {"notes": ["The gap of these bands, 0.64 eV, is well under HSE06's, 2.54, so their edges may be other states than the real ones, or have other shapes.", "The remaining notes are on the crystal's structure and ground state.", "The magnetic order is undecided, since the lowest states are too close to rank with confidence.", "A distortion to a lower symmetry strains the crystal by up to 0.4%, which is averaged out in the structure that is given."], "on_the_method": {"known_error": "We have no test on magnets or on bands as narrow as its holes', whose masses depend strongly on the functional, and whose real carriers often hop as small polarons."}}, "run_times": {"this_property": ["r²SCAN single point with band energies, 5 runs (10 atoms, 320 k-points, spin-polarised): from 16 s (bands at 44 k-points) to 45 s (bands at 320 k-points) on 16 vCPUs (Intel Xeon), summing to 2.6 min.", "BoltzTraP2, band interpolation and Boltzmann transport (10 atoms, 4 bands, 405 irreducible k-points): 6 s on 4 vCPUs (Intel Xeon).", "Together these used 43 vCPU-minutes."]}}